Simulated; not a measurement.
{"formula": "Tb3Se4", "space_group": "I-43d", "property": "Bader charges", "method": {"name": "r²SCAN, with Bader's analysis of the density", "program": "our DFT code", "known_error": "In our tests on ten compounds of lanthanides with 4f in the core, our DFT code's charge on the lanthanide was 0.03 to 0.08 e higher than VASP's, and no other element's differed by more."}, "notes": ["A Bader charge is not an oxidation state: in a salt it's usually smaller, and in an alloy it also counts how the atoms share the space.", "Our own script averages the atoms' charges, and gives any maximum of the density on a bond between two like atoms of a non-metal or metalloid to those atoms.", "Electrons between the atoms, as in an electride, count as an atom's unless the density has a maximum there.", "The remaining notes are on the crystal's structure and ground state.", "A real form can lie above another if it is made at high pressure or temperature. DFT can also misrank two forms, as r²SCAN puts rutile above anatase, and hcp Co above bcc.", "Tb is calculated as trivalent, with its 4f electrons held in the core, so their moment and levels are left out. Its PAW file is pslibrary's, regenerated with an added f projector that was set by agreement with VASP."], "structure": {"cell": {"a": 8.692}, "sites": [["Tb", "12a", 0.375, 0, 0.25], ["Se", "16c", 0.0712, 0.0712, 0.0712]], "relaxed_in": "r²SCAN", "starting_structure": "a calculated one from the Materials Project"}, "values": {"mean_charges_e": {"Tb": 1.78, "Se": -1.33}, "mean_basin_volumes_Å3": {"Tb": 16.9, "Se": 28.4}}, "ground_state": {"method": "r²SCAN", "program": "our DFT code", "energy_above_hull_meV_per_atom": 109, "magnetic_order_without_4f_moments": "none"}, "notes_on_the_results": {"notes": ["The remaining notes are on the crystal's structure and ground state.", "The crystal lies 109 meV per atom above another structure of this formula, one built by analogy with a form of Tb₃Se₂S₂, in space group C2/m."]}, "run_times": {"this_property": ["Our DFT code, r²SCAN single point with Bader charges (14 atoms, 7×7×7 k-mesh): 31 s on 4 vCPUs (AMD EPYC)."]}}